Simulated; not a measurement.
{"formula": "SrCa2Cu2Si2", "space_group": "R-3m", "property": "plasma frequency and Fermi velocity", "method": {"name": "r²SCAN", "program": "The DFT code and BoltzTraP2 26.3.1", "known_error": "In our tests on 28 metals, its plasma frequencies missed the measured ones by 13% in the median and were mostly too high, most of all in the magnets Fe and FeSn, at 1.7 and 2.6 times the measured."}, "notes": ["BoltzTraP2 interpolated the bands from 144 irreducible k-points. The sums over the Fermi surface are at 300 K, without spin–orbit coupling. The plasma frequency is Drude's, unscreened. All electrons are taken to have one mean free path λ, which isn't calculated. Correlations that make electrons heavier are left out.", "These are the figures of the magnetic order that is given, and can change much with that order."], "caution": "The crystal's structure or ground state is in some doubt; see the notes after the results.", "structure": {"cell": {"a": 4.312, "c": 30.235}, "sites": [["Sr", "3a", 0, 0, 0], ["Ca", "6c", 0, 0, 0.1242], ["Cu", "6c", 0, 0, 0.4058], ["Si", "6c", 0, 0, 0.2593]], "relaxed_in": "r²SCAN", "starting_structure": "a calculated one from the Alexandria database"}, "values": {"plasma_frequency_eV": 2.63, "rms_fermi_velocity_1e5_m_per_s": 4.3, "resistivity_times_mean_free_path_1e-16_ohm_m2": 32.5, "lowest_plasma_frequency_eV": 1.63, "highest_plasma_frequency_eV": 3.01, "resistivity_times_mean_free_path_along_best_axis_1e-16_ohm_m2": 25.3, "resistivity_times_mean_free_path_along_worst_axis_1e-16_ohm_m2": 74.4, "spin_polarisation_of_current_percent": 27}, "ground_state": {"method": "r²SCAN", "program": "dft", "energy_above_hull_meV_per_atom": 45, "magnetic_order": "ferromagnetic", "kind_of_order_is_decided_in_this_method": false}, "notes_on_the_results": {"notes": ["The plasma frequency is 3.01 eV in the ab plane and 1.63 along c, with a root mean square of 2.63.", "The resistivity times λ is 25.3 × 10⁻¹⁶ Ω m² in the ab plane and 74.4 along c, with a harmonic mean of 32.5.", "The mean plasma frequency is 2.10 eV for the majority spin and 1.59 eV for the minority spin, which add in squares. In these sums the two spins have 0.21 and 0.12 states per eV and atom, with root-mean-square velocities of 4.29 and 4.31 × 10⁵ m/s. With one relaxation time, the current's spin polarisation is 27%, in favour of the majority spin.", "The remaining notes are on the crystal's structure and ground state.", "The magnetic order is undecided, since no order with opposed spins was tried. DFT often gives a metal weak moments that the real one lacks, so this one's may not be real."]}, "run_times": {"this_property": ["r²SCAN single point with band energies, 3 runs (7 atoms, 675 k-points, spin-polarised): from 13 s (bands at 66 k-points) to 20 s (bands at 320 k-points) on 16 vCPUs (AMD EPYC), summing to 48 s.", "BoltzTraP2, band interpolation and Boltzmann transport, 2 runs (7 atoms, 10 bands): 6 s (66 irreducible k-points) and 7 s (144 irreducible k-points) on 4 vCPUs (AMD EPYC).", "Together these used 14 vCPU-minutes."]}}